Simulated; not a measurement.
{"title": "In (adatom) + Ga (top layer) → In (top layer) + Ga (adatom), on GaN(10-10), with its path", "sort": "an adatom's exchange into the top layer", "process": "epitaxy on GaN from the vapour, or its doping, pretreatment or contamination", "equation": "In (adatom) + Ga (top layer) → In (top layer) + Ga (adatom)", "surface": "GaN(10-10): the unreconstructed m-plane. It is clean. Before the step it holds one adatom, in the lowest place that was found outside the top layer. The displaced atom ends wherever the lowest path that was found leaves it, which needn't be its own lowest place.", "series": [{"series": "an adatom's exchange into the top layer, as the dopant changes (its sublattice: cation sites; crystal: GaN; face: (10-10); cover: none)", "what_changes": "the dopant", "here": "In"}, {"series": "an adatom's exchange into the top layer, as the crystal changes (dopant: In; its sublattice: cation sites; face: (10-10); cover: none)", "what_changes": "the crystal", "here": "GaN"}, {"series": "an adatom's exchange into the top layer, as the face changes (dopant: In; its sublattice: cation sites; crystal: GaN; cover: none)", "what_changes": "the face", "here": "(10-10)"}], "method": {"slab": "The slab has 6 atomic layers, and was built at the bulk's r²SCAN+rVV10 lattice constants. Its lowest two layers are held, as is the underside's ending of H. The top's reconstruction and cover were chosen, and weren't tested against others. For this record DFT relaxed all but the 48 held atoms of the slab's 113 (Ga₄₈InN₄₈H₁₆), in a periodic cell of 12.71 by 10.35 Å at 90° (1.32 nm²) that is 22.5 Å high.", "dft": "Plane-wave PAW DFT in our DFT code, with a cutoff of 510 eV (around which the plane waves fade out), a 2×2 mesh of k-points shifted from Γ by 0.5 and 0.5 of a step, Gaussian smearing of 0.02 eV and a dipole correction. Structures were converged on r²SCAN+rVV10's own forces, to 0.03 eV/Å unless a doubt says otherwise, by our optimiser, in which a learned potential only chooses the next point. Each energy is then a single point with a search for lower electronic states, magnetic ones included. The values in HSE06-D3(BJ), rev-vdW-DF2 and RPBE are such single points on r²SCAN+rVV10's structures, and not those methods' own minima or saddles. RPBE has no dispersion term, so can put a state that dispersion binds, as it does a large adsorbed molecule, far too high.", "search": "Paths were searched with the potential PET-MAD (PET-MAD-S 1.6, learned from r²SCAN without spin), with D3(BJ) added. It relaxed 32 chains of images to 8 given ends, and found 31 paths, repeats included. 5 of the lowest paths were then tried in DFT. The record gives one that runs downhill from the gas if there is one, and otherwise the lowest, preferring those without side reactions. Each saddle has a negative curvature in DFT, and was followed down on both sides. A lower path, or another reaction altogether, may exist.", "zero_point_terms": "They are harmonic, from the vibrations of 6 atoms at and around the reacting bonds, with all the others held. Each is for r²SCAN+rVV10's own states, and needn't suit a method whose value is between others.", "warnings": "The optimiser's points go through the program's interface for dynamics, which can warn of a trajectory's energy whenever the search jumps to an unrelated structure. A real change of electronic state at a given structure shows against its single point, and is then listed as a doubt."}, "known_errors": ["This sort of step hasn't been checked against measurements. Where 17 of our saddles' energies from the gas were set against experiments, mostly for small molecules on silicon and metals, r²SCAN+rVV10 was off by 0.38 eV on average (70% of their mean size), and too low in 16. On the same structures the error was 0.30 eV (55%) in rev-vdW-DF2, 0.28 eV (51%) in RPBE.", "In 94 random steps of this kind, a second search with two to four times the tries found a path more than 0.1 eV lower, or one with no barrier, in 6, where barriers averaged 1.0 eV. Six slower ones hadn't ended, and neither search can find a mechanism that wasn't among its routes.", "On our structures, mostly of non-metals, VASP's single points repeated 133 of r²SCAN+rVV10's barriers to 0.008 eV on average (1% of their mean size), and 159 reaction energies to 0.012 eV (1%). A finer k-mesh moved such values by under 0.01 eV on average (under 1%), and by 0.17 eV at most.", "Energies are electronic ones, extrapolated to no smearing, with no zero-point, thermal or entropy terms and no spin–orbit coupling. They hold for this slab and coverage, and the slab's size wasn't varied for this case."], "reacting_bonds": {"site_and_mechanism": "the In adatom takes a top Ga atom's place, and pushes it out onto the surface"}, "outcome": "One saddle was found on the path.", "values": [{"quantity": "barrier", "definition": "The energy of the saddle less that of the surface before the step.", "eV": {"r²SCAN+rVV10": 2.0, "HSE06-D3(BJ)": 2.15, "rev-vdW-DF2": 1.91, "RPBE": 1.94}, "agreement": "The slab's 3 methods with dispersion span 0.24 eV, or 12% of r²SCAN+rVV10's value.", "zero_point_term_to_add_eV": {"r²SCAN+rVV10": -0.03}}, {"quantity": "reverse barrier", "definition": "The energy of the saddle less that of the path's end.", "eV": {"r²SCAN+rVV10": 1.13, "HSE06-D3(BJ)": 1.28, "rev-vdW-DF2": 1.08, "RPBE": 1.03}, "agreement": "The slab's 3 methods with dispersion span 0.20 eV, or 18% of r²SCAN+rVV10's value.", "zero_point_term_to_add_eV": {"r²SCAN+rVV10": -0.02}}, {"quantity": "reaction energy", "definition": "The energy of the path's end less that of the surface before the step. It's negative where the step releases energy. The product is the minimum in which this path ends, and may not be the lowest.", "eV": {"r²SCAN+rVV10": 0.87, "HSE06-D3(BJ)": 0.87, "rev-vdW-DF2": 0.83, "RPBE": 0.91}, "agreement": "The slab's 3 methods with dispersion agree on the sign, and span 0.04 eV, or 5% of r²SCAN+rVV10's value. RPBE, without dispersion, has the same sign as r²SCAN+rVV10.", "zero_point_term_to_add_eV": {"r²SCAN+rVV10": -0.01}}], "rate_constants": {"about": "log₁₀ of rates in s⁻¹ over one saddle at one site, by harmonic transition-state theory. Each takes its method's energies, and r²SCAN+rVV10's quantum vibrations of the atoms that the zero-point terms cover, with those under 50 cm⁻¹ raised to that. The spread is that of the methods with dispersion. It isn't the whole error, since tunnelling, other paths, anharmonic motion and the other atoms' entropy are left out. None is given where a barrier is too low for the theory, or from a molecule that the method binds by under 3kT. They haven't been checked against measurements, and aren't rates of growth or etching.", "tables": [{"of": "From the surface before the step over the saddle.", "rates": [{"celsius": 700, "log10_per_second": {"r²SCAN+rVV10": 2.5, "HSE06-D3(BJ)": 1.7, "rev-vdW-DF2": 3.0, "RPBE": 2.8}, "spread_in_decades": 1.3}, {"celsius": 900, "log10_per_second": {"r²SCAN+rVV10": 4.3, "HSE06-D3(BJ)": 3.6, "rev-vdW-DF2": 4.6, "RPBE": 4.5}, "spread_in_decades": 1.0}, {"celsius": 1100, "log10_per_second": {"r²SCAN+rVV10": 5.5, "HSE06-D3(BJ)": 4.9, "rev-vdW-DF2": 5.8, "RPBE": 5.7}, "spread_in_decades": 0.9}]}, {"of": "Backwards from the path's end over the saddle.", "rates": [{"celsius": 700, "log10_per_second": {"r²SCAN+rVV10": 6.5, "HSE06-D3(BJ)": 5.7, "rev-vdW-DF2": 6.8, "RPBE": 7.0}, "spread_in_decades": 1.1}, {"celsius": 900, "log10_per_second": {"r²SCAN+rVV10": 7.5, "HSE06-D3(BJ)": 6.9, "rev-vdW-DF2": 7.7, "RPBE": 7.9}, "spread_in_decades": 0.8}, {"celsius": 1100, "log10_per_second": {"r²SCAN+rVV10": 8.2, "HSE06-D3(BJ)": 7.7, "rev-vdW-DF2": 8.4, "RPBE": 8.6}, "spread_in_decades": 0.7}]}]}, "notes": ["HSE06-D3(BJ)'s values are less sure, since the program warned of the surface before the step (dispersion reference change)."], "states": {"about": "All of these are r²SCAN+rVV10's, unless a key names another method. An atom's number is its place in the cell, and a bonded neighbour is any atom within about 1.3 times the sum of the covalent radii, which at a saddle can be a mere contact. Energies count from the surface before the step, with any arriving gas far away. An imaginary wavenumber is from DFT's curvature along a direction that the optimiser's model gave, so its size is a lower limit. Atoms' moments are Hirshfeld's. A slab's gap and edges are those of the whole thin slab at its k-points, surface states and underside included, so they aren't the material's own. Those points omit Γ, so they can overstate even the slab's gap, and serve only to compare states. The dipole is the whole cell's, and is positive where its positive end is on top.", "in_order": [{"state": "the surface before the step", "is": "a minimum", "energy_eV": 0.0, "bonded_neighbours_Å": {"Ga3": "N7 1.86, N24 2.00, N23 2.00, In113 2.92", "In113": "N15 2.30, Ga3 2.92"}, "bader_charges_e": {"Ga3": 1.21, "In113": 0.46}, "moments_muB": {"cell": 1.0, "In113": 0.43, "Ga3": 0.27}, "gap_eV": {"r²SCAN+rVV10": 1.14, "HSE06-D3(BJ)": 1.51}, "band_edges_from_the_vacuum_eV": {"r²SCAN+rVV10": {"highest_filled": -4.53, "lowest_empty": -3.38}, "HSE06-D3(BJ)": {"highest_filled": -4.63, "lowest_empty": -3.12}}, "dipole_e_Å": 0.23}, {"state": "the path's start", "is": "a minimum", "energy_eV": 0.0}, {"state": "the saddle", "is": "a saddle", "energy_eV": 2.0, "imaginary_wavenumber_per_cm": 70, "bonded_neighbours_Å": {"Ga3": "N7 1.82, In113 2.63, Ga28 2.78, Ga4 2.97", "In113": "N15 2.21, N23 2.41, Ga3 2.63"}, "bader_charges_e": {"Ga3": 0.8, "In113": 0.84}, "moments_muB": {"cell": 1.0, "In113": 0.32, "Ga3": 0.31}, "gap_eV": {"r²SCAN+rVV10": 0.94, "HSE06-D3(BJ)": 1.27}, "dipole_e_Å": 0.37, "other_bonds_since_the_reactants": "N23–In113 formed, and Ga3–N23 and Ga3–N24 parted"}, {"state": "the path's end", "is": "a minimum", "energy_eV": 0.87, "bonded_neighbours_Å": {"Ga3": "N7 1.93, In113 3.01", "In113": "N23 2.17, N24 2.17, N7 2.24, Ga3 3.01"}, "bader_charges_e": {"Ga3": 0.56, "In113": 1.1}, "moments_muB": {"cell": 1.0, "In113": 0.52, "N7": 0.14}, "gap_eV": {"r²SCAN+rVV10": 1.2, "HSE06-D3(BJ)": 1.62}, "dipole_e_Å": 0.16, "other_bonds_since_the_reactants": "N7–In113, N23–In113 and N24–In113 formed, and Ga3–N23, Ga3–N24 and N15–In113 parted"}]}, "structures": {"about": "Positions in Å of the reacting groups and the atoms that hold them, with the vacuum along +z. The slab is periodic in its plane, so two bonded atoms may be printed a cell apart. The minima and saddles are r²SCAN+rVV10's.", "the path's start": "Ga3 7.94 2.64 13.98; Ga4 11.11 2.72 13.63; N7 7.94 4.50 13.89; N15 7.94 -0.66 13.91; N23 6.36 1.91 12.99; N24 9.52 1.91 12.99; Ga28 9.51 5.10 13.09; In113 7.94 0.46 15.92", "the saddle": "Ga3 8.62 3.55 14.99; Ga4 11.11 2.70 13.60; N7 8.01 4.96 14.03; N15 7.91 -0.65 13.84; N23 6.31 1.82 13.04; N24 9.52 1.94 13.04; Ga28 9.56 5.22 12.98; In113 7.50 1.17 15.03", "the path's end": "Ga3 7.95 4.99 15.89; Ga4 11.14 2.72 13.62; N7 7.94 4.66 13.99; N15 7.94 -0.62 13.85; N23 6.30 1.90 12.98; N24 9.58 1.90 12.98; Ga28 9.54 5.13 13.04; In113 7.94 2.44 14.30"}, "run_times": ["relaxations with the learned potential PET-MAD and D3(BJ), 5 runs (113 atoms): 51 to 66 s each on 8 vCPUs (AMD EPYC, Intel Xeon).", "r²SCAN+rVV10 relaxation in our DFT code, with the learned potential PET-MAD choosing the steps, 4 runs (113 atoms): 245 to 505 s each on 16 vCPUs (AMD EPYC).", "r²SCAN+rVV10 single point in our DFT code, with a search for lower electronic states, 7 runs (113 atoms): 152 to 375 s each on 16 vCPUs (AMD EPYC, Intel Xeon).", "search for the step's paths with the learned potential PET-MAD and D3(BJ) (113 atoms): 1,969 s on 16 vCPUs (Intel Xeon).", "r²SCAN+rVV10 search for saddles and their ends in our DFT code, with the learned potential PET-MAD choosing the steps (113 atoms): 4,921 s on 16 vCPUs (AMD EPYC).", "rev-vdW-DF2 single point in our DFT code, with a search for lower electronic states (113 atoms): 238 s on 16 vCPUs (AMD EPYC).", "RPBE single point in our DFT code, with a search for lower electronic states (113 atoms): 118 s on 16 vCPUs (AMD EPYC).", "HSE06-D3(BJ) single point in our DFT code, with a search for lower electronic states (113 atoms): 25 s on one H200.", "rev-vdW-DF2 single points on 2 structures in our DFT code, with a search for lower electronic states (113 atoms): 412 s on 16 vCPUs (AMD EPYC).", "RPBE single points on 2 structures in our DFT code, with a search for lower electronic states (113 atoms): 317 s on 16 vCPUs (AMD EPYC).", "HSE06-D3(BJ) single points on 2 structures in our DFT code, with a search for lower electronic states (113 atoms): 48 s on one H200.", "r²SCAN+rVV10 force constants by finite differences in our DFT code, 3 runs (113 atoms): 1,013 to 1,224 s each on 16 vCPUs (AMD EPYC)."]}